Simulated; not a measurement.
{"material": "amorphous Si₅₄Y₂₆Mg₂₀ oxide", "family": "silicate glasses and oxynitrides", "design": {"base": "Si", "second": "Mg", "second_percent": 20, "third": "Y", "third_percent": 26, "fourth": null, "fourth_percent": 0, "nitrogen": 0}, "nominal_atomic_percent": {"Mg": 7.49, "O": 62.55, "Si": 20.22, "Y": 9.74}, "method": "One cell of this glass, which learned potentials quenched from the melt and DFT then relaxed. One cell's values scatter about the glass's. Springs kept the hot anions from pairing. So fast a quench leaves more disorder than a real glass has, and the composition may really crystallise or unmix. VASP then calculated the cells in r²SCAN+rVV10 at one k-point, without spin. A cell counts as relaxed if no force is over 0.15 eV/Å. A learned potential proposes how the ions follow a strain or a field, and directions in which it slides are pinned. That can leave one cell's modulus a fifth too high. The moduli are Voigt's averages, an upper bound. Neighbours are counted within 1.32 times the cation's usual distance to its three nearest anions, and their means are over the cations. The mean bond length averages each kind of bond's median. The formation energy is from the elements' crystals and molecules, whose runs had their own cutoff and k-meshes, with no correction. The electrons' responses are plain r²SCAN's. The spectrum is of independent electrons on a finer mesh, with the empty bands raised by HSE06's shift. Tauc's line is fitted where α is 30,000 to 200,000 per cm, and no gap is given where it ends well below the cells' lowest transitions. The index is at 633 nm, from ε∞ in a finite field, with that spectrum's dispersion.", "check_against_measurements": {"summary": "Against measurements on dense films and bulk glasses of oxides and oxynitrides, this method's mean error, and its root-mean-square error in a change, were: density 1% low and 5% (45 cases); Young's modulus 18% low and 21% (29 cases); index 1% high and 3% (34 cases); dielectric constant κ 3% low and 37% (76 cases); Tauc gap 13% low and 23% (31 cases, and 1 with no value). Over amorphous materials of all sorts, they were 1% high and 2% for 50 bond lengths, and 1% high and 13% for 53 coordination numbers. No formation energy or thermal conductivity was compared.", "properties": {"density": {"bar": "met", "least_change_taken_as_resolved": "12%"}, "Young's modulus": {"bar": "missed, with an error in a change of 21% (23% among films), against a bar of 11% and 64% for predicting no change", "least_change_taken_as_resolved": "26%"}, "refractive index": {"bar": "missed, with an error in a change of 4.1% among films, against a bar of 3.5% and 19% for predicting no change", "least_change_taken_as_resolved": "7%"}, "dielectric constant κ": {"bar": "missed, with an error in a change of 37% (45% among films), against a bar of 15% and 90% for predicting no change", "least_change_taken_as_resolved": "57%"}, "Tauc gap": {"bar": "missed, with an error in a change of 23%, against a bar of 9% and 39% for predicting no change", "least_change_taken_as_resolved": "26%"}, "mean bond length": {"bar": "missed, with an error in a change of 2.7% among films, against a bar of 2% and 22% for predicting no change", "least_change_taken_as_resolved": "4%"}, "mean coordination number": {"bar": "missed, with an error in a change of 13% (15% among films), against a bar of 10% and 69% for predicting no change", "least_change_taken_as_resolved": "17%"}}}, "atoms_in_the_cell": {"Mg": 8, "O": 65, "Si": 21, "Y": 10}, "density_g_per_cm3": 3.273, "youngs_modulus_gpa": 86.501, "mean_coordination": 4.821, "mean_bond_length_angstrom": 1.952, "formation_energy_ev_per_atom": -3.224, "bulk_modulus_gpa": 65.492, "shear_modulus_gpa": 33.793, "failures": [], "structure_from_the_learned_potential": {"cubic_cell_side_angstrom": 11.159, "positions_angstrom": {"Mg": [[0.725, 6.969, 6.536], [9.245, 1.501, 1.909], [0.083, 6.608, 2.241], [9.145, 0.804, 5.035], [11.01, 0.233, 8.406], [2.738, 1.11, 2.161], [6.038, 2.173, 1.717], [9.172, 9.41, 6.57]], "O": [[8.466, 3.365, 9.485], [10.898, 10.997, 0.726], [3.634, 1.521, 8.936], [5.436, 3.985, 2.314], [0.454, 8.515, 2.477], [1.768, 7.71, 8.037], [1.691, 2.528, 3.139], [1.278, 10.762, 9.893], [4.106, 6.758, 8.937], [5.382, 2.599, 7.202], [0.525, 2.999, 5.357], [0.194, 3.543, 7.967], [1.843, 5.826, 1.882], [10.932, 1.627, 9.82], [0.849, 6.885, 4.425], [6.191, 5.555, 9.575], [10.598, 8.301, 10.852], [7.029, 10.018, 9.979], [4.315, 1.618, 1.248], [6.495, 4.281, 4.649], [5.847, 7.27, 0.917], [10.188, 5.867, 0.559], [8.015, 5.045, 1.732], [7.568, 7.545, 7.979], [10.34, 0.032, 6.449], [7.604, 2.25, 2.97], [2.617, 8.845, 4.059], [8.397, 5.363, 6.939], [2.623, 2.852, 6.901], [1.447, 5.16, 6.251], [1.511, 10.769, 7.214], [9.303, 10.506, 8.918], [8.516, 10.599, 2.186], [7.913, 2.261, 5.624], [10.483, 4.98, 2.962], [5.055, 9.374, 8.117], [5.756, 6.426, 3.502], [10.288, 1.53, 3.631], [7.323, 8.391, 2.97], [5.494, 1.918, 4.432], [4.77, 8.823, 2.659], [9.951, 7.57, 6.928], [1.243, 0.497, 4.712], [6.435, 10.78, 3.76], [6.106, 8.509, 5.754], [6.382, 2.855, 10.994], [8.33, 1.105, 0.128], [5.497, 5.355, 7.105], [7.36, 10.33, 7.251], [9.682, 6.203, 9.22], [7.312, 1.275, 8.875], [3.788, 4.85, 4.272], [3.875, 11.143, 3.726], [1.986, 6.799, 10.632], [3.89, 4.981, 0.309], [5.059, 10.943, 6.058], [3.984, 4.062, 8.839], [8.182, 7.682, 10.869], [3.147, 8.89, 10.035], [1.768, 1.557, 0.477], [2.642, 10.233, 1.776], [9.88, 3.238, 0.982], [0.39, 9.232, 5.249], [1.548, 4.212, 10.847], [8.672, 10.004, 4.753]], "Si": [[5.234, 0.336, 4.54], [7.772, 9.906, 3.423], [9.629, 7.026, 10.666], [3.492, 9.704, 3.016], [5.22, 4.825, 3.634], [2.341, 5.438, 0.39], [0.618, 0.768, 10.887], [5.87, 9.701, 6.771], [0.655, 10.72, 5.871], [8.923, 6.652, 7.801], [7.679, 2.17, 10.281], [6.957, 2.691, 4.374], [2.687, 7.5, 9.299], [5.923, 7.72, 2.456], [1.186, 3.657, 6.748], [9.543, 4.636, 1.703], [7.722, 10.849, 8.781], [1.059, 8.408, 3.976], [0.608, 1.899, 4.135], [3.941, 2.705, 7.834], [4.917, 5.386, 8.596]], "Y": [[8.969, 9.974, 0.137], [3.154, 10.552, 8.578], [7.333, 3.404, 7.486], [3.465, 2.767, 10.875], [6.7, 6.48, 5.822], [1.352, 9.152, 0.386], [6.221, 5.065, 0.568], [6.2, 7.97, 9.779], [10.68, 3.804, 9.996], [1.669, 4.761, 3.954]]}}, "structure_relaxed_by_dft": {"cubic_cell_side_angstrom": 11.124, "positions_angstrom": {"Mg": [[0.737, 6.955, 6.517], [9.232, 1.472, 1.9], [0.067, 6.594, 2.27], [9.105, 0.795, 5.022], [10.983, 0.239, 8.383], [2.736, 1.101, 2.154], [6.049, 2.124, 1.684], [9.154, 9.374, 6.566]], "O": [[8.435, 3.37, 9.465], [10.848, 10.988, 0.74], [3.635, 1.517, 8.911], [5.416, 3.934, 2.286], [0.432, 8.507, 2.472], [1.77, 7.724, 8.006], [1.686, 2.532, 3.115], [1.263, 10.725, 9.865], [4.096, 6.738, 8.9], [5.371, 2.59, 7.159], [0.513, 2.99, 5.34], [0.172, 3.539, 7.941], [1.829, 5.822, 1.878], [10.885, 1.631, 9.794], [0.822, 6.864, 4.402], [6.187, 5.534, 9.529], [10.558, 8.276, 10.831], [7.001, 9.996, 9.955], [4.328, 1.551, 1.234], [6.483, 4.269, 4.616], [5.803, 7.266, 0.892], [10.15, 5.84, 0.574], [7.98, 5.029, 1.751], [7.564, 7.542, 7.947], [10.311, 0.051, 6.433], [7.593, 2.226, 2.958], [2.601, 8.815, 4.062], [8.386, 5.348, 6.904], [2.604, 2.831, 6.878], [1.456, 5.151, 6.236], [1.525, 10.758, 7.198], [9.277, 10.475, 8.887], [8.492, 10.556, 2.185], [7.897, 2.255, 5.612], [10.451, 4.955, 2.981], [5.042, 9.327, 8.097], [5.726, 6.385, 3.452], [10.254, 1.516, 3.619], [7.306, 8.343, 2.963], [5.475, 1.921, 4.422], [4.756, 8.798, 2.675], [9.947, 7.549, 6.913], [1.254, 0.497, 4.685], [6.42, 10.741, 3.766], [6.082, 8.476, 5.713], [6.313, 2.861, 10.926], [8.257, 1.116, 0.148], [5.504, 5.35, 7.057], [7.333, 10.296, 7.221], [9.656, 6.176, 9.197], [7.286, 1.28, 8.835], [3.769, 4.809, 4.255], [3.856, 11.118, 3.718], [1.973, 6.774, 10.587], [3.886, 4.979, 0.305], [5.028, 10.906, 6.048], [3.974, 4.055, 8.794], [8.142, 7.642, 10.844], [3.155, 8.863, 10.027], [1.783, 1.557, 0.469], [2.621, 10.195, 1.777], [9.849, 3.217, 0.989], [0.383, 9.209, 5.25], [1.549, 4.187, 10.814], [8.654, 9.95, 4.752]], "Si": [[5.214, 0.341, 4.533], [7.752, 9.859, 3.424], [9.594, 6.995, 10.642], [3.476, 9.676, 3.02], [5.196, 4.784, 3.604], [2.33, 5.422, 0.388], [0.617, 0.78, 10.859], [5.848, 9.659, 6.745], [0.662, 10.699, 5.859], [8.908, 6.633, 7.773], [7.629, 2.175, 10.242], [6.943, 2.68, 4.357], [2.685, 7.485, 9.27], [5.897, 7.693, 2.438], [1.175, 3.648, 6.729], [9.509, 4.611, 1.719], [7.694, 10.818, 8.748], [1.038, 8.394, 3.972], [0.607, 1.897, 4.115], [3.931, 2.694, 7.798], [4.912, 5.375, 8.546]], "Y": [[8.926, 9.938, 0.141], [3.158, 10.517, 8.568], [7.317, 3.416, 7.454], [3.502, 2.753, 10.852], [6.711, 6.463, 5.759], [1.34, 9.126, 0.387], [6.2, 5.058, 0.561], [6.168, 7.951, 9.745], [10.646, 3.802, 9.977], [1.655, 4.746, 3.944]]}}, "run_times": ["melt and quench on the learned potential PET-MAD-S 1.6 (with VASP's single points, to correct its pressure), 6 runs (99 to 104 atoms): 5,531 to 14,059 s each on 4 vCPUs (AMD EPYC).", "r²SCAN+rVV10 relaxation in VASP, 6 runs (99 to 104 atoms): 441 to 706 s each on 16 vCPUs (AMD EPYC, Intel Xeon).", "r²SCAN response to a field in VASP, 4 runs (99 to 104 atoms): 1,438 to 1,823 s each on 16 vCPUs (AMD EPYC).", "r²SCAN+rVV10 force constants in VASP, 4 runs (99 to 104 atoms): 490 to 1,297 s each on 16 vCPUs (AMD EPYC, Intel Xeon).", "r²SCAN+rVV10 elastic constants in VASP, 6 runs (99 to 104 atoms): 788 to 1,191 s each on 16 vCPUs (AMD EPYC, Intel Xeon).", "HSE06 levels in VASP, 4 runs (99 to 104 atoms): 170 to 286 s each on 16 vCPUs (AMD EPYC).", "r²SCAN optical spectrum in VASP, 4 runs (99 to 104 atoms): 495 to 800 s each on 16 vCPUs (AMD EPYC)."]}